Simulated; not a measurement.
{"formula": "Sc5RuAl4", "space_group": "P4/mmm", "property": "Bader charges", "method": {"name": "r²SCAN, with Bader's analysis of the density", "program": "our DFT code", "known_error": "In our tests on over 100 crystals, our DFT code's and VASP's mean charges of an element differed by 0.01 e in the median, and by about 0.3 e at most, in perchlorates, where our DFT code's match a calculation with all the electrons."}, "notes": ["Sites are numbered by element in the order of the structure's list, and are given only where an element's atoms differ by 0.05 e or more.", "A Bader charge is not an oxidation state: in a salt it's usually smaller, and in an alloy it also counts how the atoms share the space.", "Our own script averages the atoms' charges, and gives any maximum of the density on a bond between two like atoms of a non-metal or metalloid to those atoms.", "Electrons between the atoms, as in an electride, count as an atom's unless the density has a maximum there."], "structure": {"cell": {"a": 3.321, "c": 16.874}, "sites": [["Sc", "1a", 0, 0, 0], ["Sc", "2g", 0, 0, 0.2061], ["Sc", "2g", 0, 0, 0.4117], ["Ru", "1d", 0.5, 0.5, 0.5], ["Al", "2h", 0.5, 0.5, 0.103], ["Al", "2h", 0.5, 0.5, 0.3094]], "relaxed_in": "r²SCAN", "starting_structure": "a calculated one from the Alexandria database"}, "values": {"mean_charges_e": {"Sc": 1.35, "Ru": -1.88, "Al": -1.22}, "charges_of_unlike_sites_e": {"Sc1": 1.29, "Sc2": 1.29, "Sc3": 1.44, "Al1": -1.3, "Al2": -1.14}, "mean_basin_volumes_Å3": {"Sc": 11.9, "Ru": 25.3, "Al": 25.3}}, "ground_state": {"method": "r²SCAN", "program": "our DFT code", "energy_above_hull_meV_per_atom": 6, "magnetic_order": "none"}, "run_times": {"this_property": ["Our DFT code, r²SCAN single point with Bader charges (10 atoms, 484 k-points): 22 s on 4 vCPUs (AMD EPYC)."]}}